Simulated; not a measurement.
{"formula": "VRh3Zn2", "space_group": "Cmmm", "property": "orbital make-up of the electronic states", "method": {"name": "r²SCAN, with Löwdin's projections of the states", "program": "our DFT code", "known_error": "In our tests on 61 crystals, our DFT code and VASP agreed within 0.05 eV on a centre and 1 point on a share nine times in ten, but another choice of orbitals often changes a share by 10 to 60% of itself, and typically moves a centre by 0.1 eV, or by 0.3 for an early metal's d and 0.7 for a metal's p."}, "notes": ["Our DFT code projects the states on free atoms' orbitals, made orthogonal by Löwdin's method, and our own script averages over energy, so counts and shares are approximate.", "A shell's centre is the mean energy of the middle 80% of its filled states, over all its element's atoms, and its marks are the means around their 10% and 90% points. Its count includes its share of the bonds, so a formally empty shell has one too.", "In our tests against measurement (in arXiv:1505.05245 and arXiv:2007.11150), r²SCAN put the d states of Zn and Cd 1.6 to 3.2 eV too high.", "Energies are from the Fermi level, and states are counted down to −12 eV, or −17 for V 3d and Zn 3d. A shell may have gaps between its marks, so its centre is a mean and needn't be a level. Weight in a distant band can pull a mark far out, and the centre too.", "Densities of states are of both spins, and are converged to about 5%, except beside narrow peaks and in dips. Those at the Fermi level are averaged over about 0.1 eV, so beside a steep edge they take in its tail.", "The rest of the states lies in shells that aren't named, such as most elements' outer s, or in no orbital, as between the atoms. Most metals' empty p shells aren't projected on, so their neighbours' counts and shares take in part of that weight."], "values": {"filled_shells": {"V 3d": {"electrons_per_atom": 3.7, "centre_eV": -3.11, "lower_mark_eV": -5.0, "upper_mark_eV": -0.8}, "Rh 4d": {"electrons_per_atom": 8.5, "centre_eV": -3.06, "lower_mark_eV": -5.4, "upper_mark_eV": -1.3}, "Zn 3d": {"electrons_per_atom": 10.0, "centre_eV": -7.36, "lower_mark_eV": -7.7, "upper_mark_eV": -6.3}}, "states_at_the_fermi_level_per_eV_per_atom": 0.39, "mean_states_per_eV_per_atom_in_ranges_from_the_fermi_level": {"−1.5 to 0 eV": 0.54, "−0.3 to 0 eV": 0.32, "0 to 0.3 eV": 0.73, "0 to 1.5 eV": 1.02}, "shares_at_the_fermi_level_percent": {"Rh 4d": 56, "V 3d": 34, "the rest": 9}, "states_at_the_fermi_level_per_eV_per_atom_of_its_element": {"V 3d": 0.81, "Rh 4d": 0.44, "Zn 3d": 0.005}}, "structure": {"cell": {"a": 4.233, "b": 12.722, "c": 5.955}, "sites": [["V", "4i", 0, 0.1589, 0], ["Rh", "4k", 0, 0, 0.2503], ["Rh", "8n", 0, 0.3298, 0.2389], ["Zn", "2b", 0.5, 0, 0], ["Zn", "2c", 0.5, 0, 0.5], ["Zn", "4j", 0, 0.1682, 0.5]], "relaxed_in": "r²SCAN", "starting_structure": "a guess, made by putting other elements into another crystal's structure, and relaxing or resizing it with learned potentials"}, "ground_state": {"method": "r²SCAN", "program": "our DFT code", "energy_above_hull_meV_per_atom": 0, "magnetic_order": "none"}, "notes_on_the_results": {"notes": ["Within 1.5 eV of the Fermi level the density of states, per eV and atom and averaged over about 0.1 eV, is highest (1.53) at +0.50 eV. It stays above half of that from +0.12 to +1.23 eV. Within 1.5 eV of the Fermi level it is lowest (0.26) at −0.45 eV."]}, "run_times": {"this_property": ["Our DFT code, r²SCAN single point with density of states (12 atoms, 486 k-points, 2,816-point k-mesh for the density of states): 44 s on 16 vCPUs (AMD EPYC)."]}}